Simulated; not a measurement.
{"step": "Al(CH3)2Cl2* + TaCl4* → Ta(CH3)Cl4* + Al(CH3)Cl2*", "face": "Al₃Ta(110)", "about": "Part of a network of reactions for the thermal atomic layer deposition of Al3Ta on itself. The slab was cut from the crystal at rev-vdW-DF2's lattice (a = 3.846, c = 8.550 Å), and is 8.1 Å thick, with its lowest 57% of atoms held and Al outermost. In rev-vdW-DF2 it had the lowest surface energy of 23 endings of 9 low-index faces that aren't polar, each in its smallest cell, at chemical potentials midway between those of the film's equilibria with its two neighbouring solids. In rev-vdW-DF2's tests of this slab with Cl, CO and an adatom, a finer k-mesh than the energies' moved an energy of adsorption by up to 0.01 eV (0.7%), a wider cell (where the site was the same) by 0.01 eV (0.6%), and more held layers by 0.04 eV (2.3%), where the percentages are of those energies' mean size.", "method": "Plane-wave PAW DFT in our DFT code. rev-vdW-DF2 made the structures and vibrations, from starts that learned potentials proposed, and r²SCAN+rVV10, optB88-vdW and RPBE are single points on those structures. optB88-vdW is close kin to rev-vdW-DF2, so their agreement shows little, and RPBE has no dispersion, so it binds large fragments too weakly. A star marks what is adsorbed. Each fragment is alone in its cell on a clean face, where a film that grows is crowded and rough. Energies are electronic, with no zero-point energy unless they say so. The slab is Al88Ta24, with its lowest 64 atoms held, in a cell of 1.86 nm² by 27.5 Å, with a dipole correction. Its k-mesh is 2×2 shifted for structures and 3×3 shifted for energies, which are extrapolated from a Gaussian smearing of 0.2 eV. Each energy had a search for lower electronic states. rev-vdW-DF2's also tested for a magnet, and the other methods have spin only where it found one. Wavenumbers are with the slab held still, so by the reduced mass the stretch of a bond to one of its atoms is too low, by up to about half where that atom is much the lighter. Reactants and products are each at their lowest found, and apart, from runs that aren't among those timed here. Atoms count as bonded within 1.22 times the sum of their covalent radii plus 0.1 Å, and hollows of different stacking aren't told apart.", "search": "The learned potential PET-MAD began 36 scans and 80 guesses with the bonds half made, and refined the lowest. Another learned potential climbed from 32 copies of the lowest tops. DFT tried 1 of the lowest paths, and a lower one may exist. Moves between sites and conformers are taken to be faster than the step. One calculator jumped between all these structures, which is the likely cause of any warning on its trajectory's energy.", "known_errors": ["Against 15 barriers of small molecules on Ru, Rh, Ir and NiAl, derived from measurements (three are those of functionals that match molecular beams, one of them RPBE), the mean absolute error was 0.41 eV (46% of the mean size) in rev-vdW-DF2, 0.50 (55%) in r²SCAN+rVV10, 0.35 (39%) in optB88-vdW and 0.16 (18%) in RPBE. On average rev-vdW-DF2 put the 7 from the gas 0.56 eV (77%) too low, the 5 splittings on the surface 0.29 eV (31%) too low and the 3 recombinations 0.28 eV (22%) too high. In rev-vdW-DF2, 29 differences between them of over 0.2 eV (0.87 on average) were 58% off, and 86% had the right sign. So rev-vdW-DF2 missed our pass mark (0.2 eV and 25%, with differences under 50% off and 85% right in sign). RPBE met it. Trends between faces are barely tested. No measured case had a halogen, a precursor or a large ligand, or was on Mo or a silicide.", "In all 26 whole reactions that were checked against tabulated enthalpies (of metal halides, carbonyls and RuO₄), all four methods put the way from the gaseous precursor to the film too far uphill, by a mean 1.6 to 1.9 eV a molecule (47% to 57% of the mean size). Their spread doesn't show this error, and how it's shared among the steps is unknown.", "A random 162 steps were searched again on PET-MAD alone, about three times as hard and from another seed. In rev-vdW-DF2 its top was over 0.1 eV lower (about 14% of a typical barrier) in 24, and that much higher in 11. Only 10 of the lower ones were converged saddles that lead to the products, and those were at most 0.5 eV lower.", "As a test of the program alone, VASP made r²SCAN+rVV10 single points on the same structures for 1099 steps of smaller fragments without spin. Its barriers differed from our DFT code's by a mean 0.004 eV (0.6% of their mean size), and by at most 0.03."], "outcome": "The top is a saddle that was converged on DFT's forces, with a negative curvature along its mode. DFT relaxations from its two sides gave the structures before and after it. Those could stop at 0.05 eV/Å, so either may be a shelf and no true minimum. It's the highest point of a path of several stages, not all of which DFT followed.", "top_above_the_reactants_eV": {"rev-vdW-DF2": 2.22, "r²SCAN+rVV10": 2.38, "optB88-vdW": 2.22, "RPBE": 2.53, "range": "0.31 eV, 13% of their mean size (0.16 eV without RPBE)"}, "reaction_energy_eV": {"rev-vdW-DF2": 0.38, "r²SCAN+rVV10": 0.21, "optB88-vdW": 0.48, "RPBE": 0.58, "range": "0.37 eV, 90% of their mean size (0.27 eV without RPBE)", "signs": "agree"}, "rates": {"about": "By transition-state theory, at kT/h over the highest in free energy of the top and the two sides, with no tunnelling, diffusion or count of equivalent paths. Where two fragments meet, a constant is per site, and is to be multiplied by both coverages. The adsorbate's atoms vibrate harmonically on a rigid slab, with imaginary modes and those under 50 cm⁻¹ raised to that, which understates the entropy of what is loosely bound.", "°C": [200, 300, 400], "forward": {"rev-vdW-DF2_zero_point_change_to_the_top_eV": 0.03, "rev-vdW-DF2_prefactor_over_the_top_at_300_°C_per_s": "3.0e+11", "log10_rate_constant_per_s": {"rev-vdW-DF2": [-12.4, -8.3, -5.4], "r²SCAN+rVV10": [-14.2, -9.8, -6.7], "optB88-vdW": [-12.4, -8.3, -5.4], "RPBE": [-15.8, -11.1, -7.8], "range": [3.4, 2.8, 2.4], "range_without_RPBE": [1.8, 1.5, 1.3]}}, "backward": {"rev-vdW-DF2_zero_point_change_to_the_top_eV": 0.03, "rev-vdW-DF2_prefactor_over_the_top_at_300_°C_per_s": "9.2e+11", "log10_rate_constant_per_s": {"rev-vdW-DF2": [-7.9, -4.4, -2.0], "r²SCAN+rVV10": [-11.4, -7.3, -4.5], "optB88-vdW": [-6.7, -3.5, -1.2], "RPBE": [-9.1, -5.4, -2.9], "range": [4.7, 3.8, 3.3], "range_without_RPBE": [4.7, 3.8, 3.3]}}}, "in_rev-vdW-DF2": {"apart": {"Al(CH3)2Cl2*": "Cl to 1 Al (×2)", "TaCl4*": "Ta to 4 Al and 1 Ta; Cl to 1 Al (×4)", "Al(CH3)Cl2*": "Al to 4 Al and 1 Ta; Cl to 1 Al (×2)", "Ta(CH3)Cl4*": "Ta to 4 Al and 1 Ta; Cl to 1 Al (×4)"}, "along_the_path": {"before": {"eV_against_the_top_on_the_structures_mesh": -0.27, "parting_Al1–C2_Å": 2.29, "forming_C2–Ta12_Å": 2.35, "bonded": "Cl to 1 Al (×5); Ta to 4 Al and 1 Ta"}, "top": {"eV_against_the_top_on_the_structures_mesh": 0.0, "parting_Al1–C2_Å": 3.35, "forming_C2–Ta12_Å": 2.27, "bonded": "Cl to 1 Al (×5); Ta to 4 Al and 1 Ta"}, "after": {"eV_against_the_top_on_the_structures_mesh": -2.02, "parting_Al1–C2_Å": 4.64, "forming_C2–Ta12_Å": 2.3, "bonded": "Al to 4 Al and 1 Ta; C to 1 Al; Cl to 1 Al (×6); Ta to 4 Al and 1 Ta"}}, "at_the_top": {"bonds_to_the_slab_Å": {"Cl10–Al(s)": [2.79], "Ta12–Ta(s)": [2.76], "Ta12–Al(s)": [3.04, 3.04, 3.19, 3.19], "Cl13–Al(s)": [2.36], "Cl14–Al(s)": [2.31], "Cl15–Al(s)": [2.37], "Cl16–Al(s)": [2.3]}, "own_bonds_Å": {"Al1–C6": 1.93, "Al1–Cl10": 2.16, "Al1–Cl11": 2.11, "C2–Ta12": 2.27, "Ta12–Cl13": 2.59, "Ta12–Cl14": 2.65, "Ta12–Cl15": 2.58, "Ta12–Cl16": 2.64}, "bader_charge_e": -2.23, "bader_charges_e": {"Al1": 2.26, "C2": -0.39, "C6": -0.74, "Cl10": -0.85, "Cl11": -0.82, "Ta12": 1.28, "Cl13": -0.74, "Cl14": -0.74, "Cl15": -0.73, "Cl16": -0.74}, "work_function_eV": {"clean": 4.01, "with_it": 4.01}, "d_band_centre_of_the_bonded_atoms_when_clean_eV": 0.47, "largest_move_of_a_slab_atom_Å": 0.24, "wavenumbers_cm-1": "27i 19 26 32 44 51 62 65 89 115 116 121 135 137 144 152 153 164 192 201 218 224 228 240 244 249 258 374 406 434 499 644 663 681 697 805 1161 1186 1356 1375 1396 1400 2864 2938 2943 3000 3019 3042", "structure_Å": "Al1 0.00 0.00 3.63; C2 2.93 -1.07 2.41; H3 3.01 -1.16 3.51; H4 1.91 -1.40 2.11; H5 3.02 0.00 2.16; C6 0.51 -1.36 4.91; H7 -0.27 -1.43 5.69; H8 0.59 -2.34 4.43; H9 1.46 -1.12 5.40; Cl10 -2.00 -0.17 2.83; Cl11 0.82 1.93 3.46; Ta12 4.61 -2.43 1.73; Cl13 5.21 -4.87 2.35; Cl14 2.44 -3.82 2.35; Cl15 7.11 -2.49 2.34; Cl16 5.50 -0.02 2.33; Al(s) -1.91 -0.07 0.04; Ta(s) 4.76 -2.55 -1.02; Al(s) 5.05 0.07 0.07; Al(s) 4.59 -5.17 0.09; Al(s) 2.28 -3.47 0.07; Al(s) 7.26 -1.78 0.09"}}, "notes": ["Whatever has over nine atoms other than H is in a wider cell than the rest. Each energy is taken against its own cell's clean slab.", "Past the top further bonds part, to give Ta(CH3)Cl3* + Al(CH3)Cl2* + Cl*, so the path doesn't end at the equation's products, and any backward rate follows only from detailed balance."], "doubts": ["Some of these results are doubtful; see the notes after them."], "notes_on_the_results": {"doubts": ["TaCl4* had the program's warning on its electronic state: unconfirmed state."]}, "run_times": ["a search for a fragment's poses with the learned potential PET-MAD (123 atoms): 799 s on 16 vCPUs (AMD EPYC).", "a search for a step's saddles with the learned potential PET-MAD (128 atoms): 6,733 s on 16 vCPUs (Intel Xeon).", "rev-vdW-DF2 search for a saddle and its ends in our DFT code, with the learned potential PET-MAD choosing the steps (128 atoms): 23,767 s on 16 vCPUs (Intel Xeon).", "rev-vdW-DF2 relaxation of a slab in our DFT code (112 atoms): 74 s on 16 vCPUs (AMD EPYC).", "rev-vdW-DF2 single point on a slab in our DFT code, with a search for lower electronic states, 2 runs (112 atoms): 42 to 577 s each on 16 vCPUs (AMD EPYC).", "r²SCAN+rVV10 single point on a slab in our DFT code, with a search for lower electronic states, 2 runs (112 to 128 atoms): 257 to 1,125 s each on 16 vCPUs (AMD EPYC, Intel Xeon).", "optB88-vdW single point on a slab in our DFT code, with a search for lower electronic states, 2 runs (112 to 128 atoms): 98 to 103 s each on 16 vCPUs (AMD EPYC).", "RPBE single point on a slab in our DFT code, with a search for lower electronic states, 2 runs (112 to 128 atoms): 75 to 89 s each on 16 vCPUs (AMD EPYC, Intel Xeon).", "searches for saddles and their ends with a learned potential, and not DFT (128 atoms): 43 s on one shared H100.", "a run of our DFT code that needed more memory (128 atoms): 260 s on 16 vCPUs (AMD EPYC).", "rev-vdW-DF2 single point on a slab in our DFT code, with a search for lower electronic states (128 atoms): 337 s on 32 vCPUs (Intel Xeon).", "rev-vdW-DF2 force constants of an adsorbate by finite differences in our DFT code, 3 runs (128 atoms): 740 to 1,958 s each on 16 vCPUs (AMD EPYC, Intel Xeon)."]}